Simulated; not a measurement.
{"formula": "MgZrCo", "space_group": "Cmcm", "property": "altermagnetism and spin splitting", "method": {"name": "r²SCAN", "program": "dft", "known_error": "Its classing of a given order agreed with a second analysis for all 137 antiferromagnets in our tests, so it is as sure as the calculated order and structure."}, "notes": ["In the calculated order, spins are opposed in all of the Co–Co pairs at 2.65 Å and in none at 3.17 Å. The real crystal's pattern can be another.", "The remaining notes are on the crystal's structure and ground state.", "r²SCAN puts the magnetic metals Cr, Fe and Co too low in energy beside many of their compounds, so one that has been made can seem unstable, most of all where that element is among its competing phases.", "r²SCAN can give a metal moments that are too large, or that the real one lacks, and can choose the wrong order."], "caution": "The crystal's structure or ground state is in some doubt; see the notes after the results.", "structure": {"cell": {"a": 3.169, "b": 17.145, "c": 4.101}, "sites": [["Mg", "4c", 0, 0.2001, 0.25], ["Zr", "4c", 0, 0.4217, 0.25], ["Co", "4c", 0, 0.0488, 0.25]], "relaxed_in": "r²SCAN", "starting_structure": "a calculated one from the Alexandria database"}, "values": {"is_altermagnet": false, "largest_spin_moment_within_a_sphere_μB": 0.92}, "ground_state": {"method": "r²SCAN", "program": "dft", "energy_above_hull_meV_per_atom": 83, "magnetic_order": "antiferromagnetic"}, "notes_on_the_results": {"notes": ["It isn't an altermagnet, since a translation takes one spin's atoms to the other's, which makes the two spins' bands the same at every k-point. None of the orders that were searched is one.", "The remaining notes are on the crystal's structure and ground state.", "Against the structure on which the magnetic orders were first compared, the lowest one's relaxation strains the crystal by up to 3.4% and shifts atoms by up to 0.10 Å."]}}